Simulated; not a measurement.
{"formula": "Tl2Pb2OsO6", "space_group": "C2/m", "property": "relaxed structure and formation energy", "method": {"name": "r²SCAN", "program": "dft", "known_error": "On oxides and halides in our tests, it missed measured formation enthalpies by 0.07 eV per atom and volumes by 1% on average. Its competing phases and elements may have used any of our builds. Put on one zero, their energies agreed within 0.13 meV per atom in nine of ten, but about one magnetic run in fifty ended in another state."}, "notes": ["A learned potential took the relaxation's first steps, and DFT finished it. No distortion of lower symmetry was looked for, except any that an order of spins or orbitals brings, so the crystal may be unstable against one.", "The values with spin–orbit coupling rest on a further run, with no atom moved and the spins started along c. All the others leave it out. In our tests on four compounds of Pb, formation energies lay 0.12 eV per atom below measured enthalpies on average without the coupling, and 0.03 below with it.", "The hull is built from a list of measured and predicted phases of these elements, in the same method. Most of those were relaxed by a learned potential and then loosely by DFT, which in a few left the potential's cell as it was.", "In our tests the cohesive energies of 22 transition metals missed by 0.4 eV per atom on average, and a compound carries its elements' errors in proportion.", "Without spin–orbit coupling, which lowers free atoms of Tl, Pb, Bi and Po, the cohesive energy is too high.", "The states at the Fermi level are averaged over about 0.1 eV.", "A label such as O1 counts that element's sites, in the structure's order.", "The formation energy is relative to hcp Tl, fcc Pb, hcp Os and O₂ molecules.", "Our list of phases has no other structure of this formula, so none was compared.", "Without a U, r²SCAN can turn an insulating oxide or halide with moments into a metal.", "The magnetic orders were compared without spin–orbit coupling, which is strong on Os, and can change which is lowest.", "r²SCAN can give a metal moments that are too large, or that the real one lacks, and can choose the wrong order."], "structure": {"cell": {"a": 6.409, "b": 10.081, "c": 6.385, "beta": 103.62}, "sites": [["Tl", "4g", 0, 0.1714, 0], ["Pb", "4h", 0, 0.3361, 0.5], ["Os", "2c", 0, 0, 0.5], ["O", "4i", 0.1694, 0, 0.2857], ["O", "8j", 0.1795, 0.1412, 0.6554]], "relaxed_in": "r²SCAN", "before_relaxation": {"source": "a calculated one from the Alexandria database", "space_group": "C2/m", "cell": {"a": 6.391, "b": 10.275, "c": 6.527, "beta": 103.92}, "sites": [["Tl", "4g", 0, 0.1678, 0], ["Pb", "4h", 0, 0.3358, 0.5], ["Os", "2c", 0, 0, 0.5], ["O", "4i", 0.1807, 0, 0.2953], ["O", "8j", 0.1804, 0.14, 0.6584]]}}, "values": {"formation_energy_eV_per_atom": -1.025, "energy_above_hull_meV_per_atom": 75, "cohesive_energy_eV_per_atom": 4.2, "band_gap_eV": 0.0, "states_at_fermi_level_per_eV_per_atom": 0.18, "unenhanced_sommerfeld_coefficient_mJ_per_K2_per_mol_of_atoms": 0.43, "density_g_per_cm3": 9.19, "volume_Å3_per_atom": 18.22, "magnetic_order": "ferromagnetic", "kind_of_order_is_decided_in_this_method": true, "net_moment_μB_per_formula_unit": 2.0, "formation_energy_with_spin_orbit_eV_per_atom": -0.952, "band_gap_with_spin_orbit_eV": 0.0, "states_at_fermi_level_with_spin_orbit_per_eV_per_atom": 0.16, "dimensions_of_bonding": 3, "is_polar": false, "nearest_neighbours_Å": {"Os–O": 1.94, "Pb–O": 2.37, "Tl–O": 2.56}, "neighbours": {"Tl": "4 O (2 at 2.56 and 2 at 2.73 Å) [TlO₄, all to one side, with angles of 63, 95, 108 and 167°; 2 more O at 3.24 Å]", "Pb": "6 O (2 at 2.37, 2 at 2.49 and 2 at 2.78 Å)", "Os": "6 O (2 at 1.94 and 4 at 1.95 Å) [OsO₆ octahedron, angles 86 to 94°]", "O1": "1 Os at 1.94 Å, 2 Tl at 2.56 Å and 2 Pb at 2.78 Å", "O2": "1 Os at 1.95 Å, 2 Pb at 2.37 and 2.49 Å and 1 Tl at 2.73 Å"}, "shortest_distances_of_other_pairs_Å": {"Pb–Pb": 3.3, "Pb–Os": 3.39, "Tl–Tl": 3.45, "Tl–Pb": 3.6, "Tl–Os": 3.63}, "lowest_mixture_of_other_formulas": [{"formula": "Tl3OsO5", "space_group": "P3_1", "share_of_atoms": 0.327, "formation_energy_eV_per_atom": -0.978, "structure_is_by_analogy": true}, {"formula": "PbO", "space_group": "P4/nmm", "share_of_atoms": 0.262, "formation_energy_eV_per_atom": -1.248, "structure_is_from": "the Materials Project"}, {"formula": "Pb14Os10O39", "space_group": "Amm2", "share_of_atoms": 0.229, "formation_energy_eV_per_atom": -1.251, "structure_is_by_analogy": true}, {"formula": "Tl4OsO5", "space_group": "I4/m", "share_of_atoms": 0.182, "formation_energy_eV_per_atom": -0.92, "structure_is_from": "our own calculations"}], "energy_above_that_mixture_meV_per_atom": 75}, "notes_on_the_results": {"notes": ["Through its 4 O, Tl shares edges with 1 Tl and 2 Os, and corners with 8 Pb. Through its 6 O, Pb shares edges with 3 Pb and 3 Os, and corners with 8 Tl. Through its 6 O, Os shares edges with 4 Tl and 6 Pb.", "It has no gap, as the valence and conduction bands overlap, by at least 0.39 eV.", "With spin–orbit coupling it has no gap, as the valence and conduction bands, of both spins together, overlap by at least 0.20 eV. Without it there is none, as they overlap by at least 0.39 eV. The two overlaps come from different k-points, so a change in them needn't all be the coupling's."]}, "run_times": {"relaxation_and_ground_state": ["The learned potential PET-MAD, first guess at the structure, which DFT may not use (11 atoms): 15 s on 4 vCPUs (AMD EPYC).", "r²SCAN single point, 2 runs (11 atoms): 8 s (60 k-points, spin-polarised) and 12 s (150 k-points, light settings) on 4 vCPUs.", "r²SCAN single point, 11 runs (spin-polarised, light settings): from 5 s (22 atoms, 75 k-points) to 37 s (22 atoms, 90 k-points) on 16 vCPUs, summing to 2.8 min.", "r²SCAN relaxation, 5 runs (spin-polarised): from 16 s (11 atoms, 512 k-points, 3 steps) to 6.5 min (44 atoms, 128 k-points, 5 steps) on 16 vCPUs, summing to 9.3 min.", "r²SCAN single point with band energies, 4 runs (11 atoms, 512 k-points, spin-polarised): from 35 s (bands at 84 k-points) to 44 s (bands at 347 k-points) on 16 vCPUs (Intel Xeon), summing to 2.6 min.", "r²SCAN single point with density of states (11 atoms, 5×5×5 k-mesh, 10×10×10 k-mesh for the density of states, spin-polarised): 22 s on 16 vCPUs (Intel Xeon).", "r²SCAN+SOC single point with density of states (11 atoms, 5×5×5 k-mesh, 10×10×10 k-mesh for the density of states): 1.7 min on 16 vCPUs (Intel Xeon).", "r²SCAN+SOC single point with band energies (11 atoms, 5×5×5 k-mesh, bands at 18 k-points): 11 s on 16 vCPUs (AMD EPYC).", "Together these used 4.5 vCPU-hours."]}}